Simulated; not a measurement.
{"formula": "NaIrCl6", "space_group": "C2/c", "property": "magnetic ground state among collinear orders", "method": {"name": "r²SCAN+rVV10", "program": "The DFT code, and the DFT code for spin–orbit coupling, in r²SCAN's locally collinear form", "known_error": "On insulators without a U in our tests, it told rightly whether a magnet has a net moment or is an antiferromagnet in 124 of 135, missed measured ordered moments by 0.4 μB on average, and gave an order to 9 of 22 that really have none. Its competing phases and elements may have used any of our builds. Put on one zero, their energies agreed within 0.13 meV per atom in nine of ten, but about one magnetic run in fifty ended in another state."}, "notes": ["The moments are spins alone, and a site's is that within a sphere whose radius is about 0.4 of its atom's shortest bond. That holds only a third to three quarters of a 4d or 5d ion's spin.", "A label such as Cl1 counts that element's sites, in the structure's order.", "The values with spin–orbit coupling rest on a further run, with no atom moved and the spins started along c. All the others leave it out.", "The ground state's two gaps alone don't show whether spin–orbit coupling has inverted the bands.", "Without a U, the gap in r²SCAN+rVV10 of a compound with moments on an open d shell can be several times too narrow.", "The magnetic orders were compared without spin–orbit coupling, which is strong on Ir, and can change which is lowest."], "caution": "Some of these results are doubtful; see the notes after them.", "structure": {"cell": {"a": 9.077, "b": 7.732, "c": 10.762, "beta": 80.2}, "sites": [["Na", "4e", 0, 0.01, 0.25], ["Ir", "4c", 0.25, 0.25, 0], ["Cl", "8f", 0.0177, 0.3329, 0.0946], ["Cl", "8f", 0.1811, 0.2808, 0.8027], ["Cl", "8f", 0.1772, 0.0367, 0.5093]], "relaxed_in": "r²SCAN+rVV10", "starting_structure": "a calculated one from the Alexandria database"}, "values": {"magnetic_order": "antiferromagnetic", "kind_of_order_is_decided_in_this_method": true, "net_moment_μB_per_formula_unit": 0.0, "site_moments_μB": {"Ir": [0.78, -0.78], "Cl1": [0.12, -0.12], "Cl2": [0.05, -0.05], "Cl3": [0.04, -0.04]}, "with_spin_orbit": {"sizes_of_spin_moments_μB": {"Ir": 0.64}}, "without_it_on_the_same_k_points": {"sizes_of_spin_moments_μB": {"Ir": 0.79}}, "list_of_orders": [{"order": "the ground state's order (spins opposed in all of the Ir–Ir pairs at 6.00 Å and all at 6.47 Å)", "energy_meV_per_magnetic_atom": -24}, {"order": "spins opposed in all of the Ir–Ir pairs at 6.00 Å and half at 6.47 Å", "energy_meV_per_magnetic_atom": -24}, {"order": "spins opposed in all of the Ir–Ir pairs at 6.00 Å and none at 6.47 Å", "energy_meV_per_magnetic_atom": -23}, {"order": "spins opposed in half of the Ir–Ir pairs at 6.00 Å and half at 6.47 Å", "energy_meV_per_magnetic_atom": -19.3}, {"order": "parallel spins", "energy_meV_per_magnetic_atom": 0}]}, "ground_state": {"method": "r²SCAN+rVV10", "program": "The DFT code, and the DFT code for spin–orbit coupling, in r²SCAN's locally collinear form", "energy_above_hull_meV_per_atom": 21}, "notes_on_the_results": {"notes": ["By their coarse meshes of k-points, the list's energies can be several meV off.", "The crystal's relaxation moved far from the starting structure.", "Spins are opposed in all of the Ir–Ir pairs at 5.96 Å and in all at 6.42 Å. The spins form alternating (100) layers, 4.5 Å apart. With its spins parallel, the net moment is 2.00 μB per formula unit, which counts the spin outside the spheres too.", "This is the lowest state found from 14 collinear starts. The list's distances and energies, per Ir, are from rougher runs with fewer k-points, on the structure relaxed from parallel spins. With the two compared states relaxed and with the full k-points, this state lies 29 meV per Ir below parallel spins. The list leaves out further states, from −8.7 up.", "By the formula's charges, its Ir has four 5d electrons, and in an octahedron spin–orbit coupling usually leaves such an ion with no moment (J = 0). So the real crystal may well have no moments on Ir, and no order of them. In our tests K₂OsBr₆ and Ba₂YIrO₆ kept their moments even with the coupling, though both are really non-magnetic (Warzanowski et al., doi:10.1103/PhysRevB.108.125120, 2023; and Hammerath et al., arXiv:1707.06027, 2017).", "The two runs' gaps are 0.23 eV with the coupling and 0.12 eV without it. The gap with the coupling is given as it stands, so its difference from the ground state's own gap includes the change of PAW data. The run with the coupling was started afresh, and also from larger moments. They ended up to 1.7 meV per atom apart, and the lowest is given, though there may be lower states. With the coupling, single spins ended up to 34° from their starting order and axis, so its changes include that.", "With spin–orbit coupling, Ir's spin density can point many ways within each atom, and r²SCAN has no unique form for that. The run with it takes the locally collinear form, which follows the spin's direction at each point. The gap and Ir's spin can depend strongly on that choice, and on the code. The projected form, which is the DFT code's default and takes only the spin along one axis, tends to give narrower gaps, and the multicollinear form wider ones. None is known to be the most accurate.", "The integral of the spin density's size, whatever its direction, is 1.42 μB per formula unit with the coupling and 1.70 without it."]}}